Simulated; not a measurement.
{"property": "hyperfine couplings of a paramagnetic defect, as ESR and ENDOR would see them", "host": "α-quartz SiO₂", "formula": "SiO2", "defect": "Al on a site of Si next to Sn on a site of Si", "symbol": "Al_Si–Sn_Si", "charge": 0, "spin_S": "1/2", "method": "Every coupling is calculated by DFT, and not measured, in the plane-wave PAW program VASP 6.6.1 (a patched build), with the tensors as in Szász, Hornos, Marsman and Gali (Phys. Rev. B 88, 075202). Each is under its method's name: the screened hybrid HSE06; DD-PBE0, an unscreened hybrid with a share of 1/ε∞ = 0.417 of exact exchange (with ε∞ from r²SCAN in our DFT code); the meta-GGA r²SCAN; or the GGA PBEsol. With less exact exchange a trapped carrier tends to spread further. The cell has 144 sites, on r²SCAN's lattice from our DFT code, with the Γ point alone, a cutoff of 400 eV and the PAW files Al_GW, O, Si_GW and Sn_d_GW. The starting structure and the spin came from an earlier search over sites, shapes and spins, in r²SCAN and HSE06 in our DFT code. HSE06 relaxed it at that spin, aiming at forces under 0.05 eV/Å. Each method was then made self-consistent at that one structure and spin, from HSE06's orbitals. The contact term includes VASP's perturbative term for the core's polarisation at O, which VASP finds with a GGA's potential in every method. It leaves out the frozen core's polarisation at Al, Si and Sn. The calculation is scalar-relativistic, with no spin–orbit coupling, and so has no g shift and no orbital term. It has no vibrations either. Nuclear spins, moments and abundances are from EasySpin's table, after Stone (IAEA INDC(NDS)-0658 and 0650).", "lab_check": "For nuclei other than transition-metal guests' own, the method passed its check against 73 measured couplings of 45 centres: HSE06's median error in a coupling's size was 7%, with 65 within 30%. DD-PBE0's was 7%, r²SCAN's 10% and PBEsol's 19%. HSE06's median error in 16 measured quadrupole couplings' sizes was 8%, and 58 of 71 centres had the point group of their source's model. Signs weren't checked, and many of the measured values were read from abstracts or from others' tables. Another 8 measured centres have no finished calculation.", "known_error": "In tests in HSE06 on a few centres, the largest coupling of the atom with the most spin changed by up to 7% in a cell twice as large (5 centres, in SiC, AlN, Si₃N₄ and HfO₂), by up to 3% with a higher cutoff and finer grids (9 centres), and by under 1% when relaxed further (10). In the first two of those tests, weaker couplings changed by up to 11% and 6%. All of those were at the Γ point. For five more centres in smaller cells of InGaZnO₄, In₂O₃ and ZnO, three of them at a mean-value point, the higher cutoff and finer grids changed none by over 4%. In narrower gaps the spin reaches further, and the errors are larger: for Se⁺ in Si, in PBEsol, 512 sites on a mesh changed the nearest Si's coupling by about 20%, and a weaker one by over a factor of two. Each PAW file was tested on a few small radicals or free ions, against all-electron X2C in PySCF in the same functional, with the coupling's operator by our own code. Each isotope below has VASP's error in a for the worst test with s-like spin, and for the worst with pure p or d spin, whose a comes from polarisation alone, where there was such a test. Those errors are percentages of the all-electron HSE06 value, and a positive one lies on the side away from zero. With p or d spin, much of r²SCAN's and PBEsol's difference from HSE06 in a is this error in the core's treatment, so b and the atoms' spins compare the functionals more fairly. The field gradients weren't tested in that way. Quadrupole couplings of B, Zn, Ga, Ge and In may be somewhat off. Searching 61 defects again, with three times the random moves, found a lower state at 7 of their 183 stable charges (4%).", "definitions": "Couplings are for H = S·A·I, with the state's whole spin S, and include the sign of the isotope's magnetic moment. The isotropic part a is the contact term. The axial part b is half of the dipolar principal value of largest size, so an axial tensor has a + 2b along its axis and a − b across it. At g = 2, 28.0 MHz splits a line by 1 mT. Vzz is the electric field gradient's principal value of largest size, and η is |Vxx − Vyy|/|Vzz|. In the methods other than HSE06, b and Vzz are from the principal values whose axes lie nearest to HSE06's. An atom's spin is the net spin, in electrons, of all the space that is nearer to it than to any other atom, so a vacancy's is shared among its neighbours. The parts by angular momentum are those within its PAW sphere, which misses much of a diffuse orbital and can take in some of a neighbour's. Places are in Å from the defect's middle. They and the axes are in the Cartesian frame of the primitive cell below. A small v is a vacancy.", "notes": ["DD-PBE0 gathers the spin more tightly, and has a force of 0.8 eV/Å at this structure. In a host that screens so weakly HSE06 can still spread a hole too far.", "The quadrupole coupling of Al may be somewhat too small, through its PAW file."], "structure_in_HSE06": {"in_words": "One Al lies 0.40 Å from a 4-fold site of Si, with 4 O at 1.69 to 1.82 Å. One Sn lies on a 4-fold site of Si, with 4 O at 1.89 to 1.98 Å. Those two atoms are 3.40 Å apart.", "atoms_as_element_x_y_z_spin": ["Al -0.43 1.33 0.97 -0.01", "Sn 0.43 -1.33 -0.97 -0.01", "O -0.99 2.69 0.14 0.04", "O 1.20 1.24 1.39 0.00", "O -1.43 0.54 2.11 0.18", "O -0.80 0.06 -0.29 0.76", "O -0.71 -2.69 -1.64 0.00", "O 1.56 -1.90 0.44 0.00", "O 1.51 -0.66 -2.37 0.01"]}, "spin_on_all_atoms_by_element": {"HSE06": {"Al": -0.01, "O": 1.02, "Si": 0.0, "Sn": -0.01}, "DD-PBE0": {"Al": -0.01, "O": 1.02, "Si": 0.0, "Sn": -0.01}, "r²SCAN": {"Al": -0.01, "O": 1.02, "Si": 0.0, "Sn": -0.01}, "PBEsol": {"Al": -0.01, "O": 1.02, "Si": 0.0, "Sn": -0.01}}, "isotopes": {"¹¹⁹Sn": {"I": "1/2", "γ/2π_MHz/T": -15.966, "natural_abundance_percent": 8.59, "tests_on_radicals": {"with s-like spin": {"all_electron_a_in_HSE06_MHz": -4108, "VASP's_error_percent": {"HSE06": -2, "r²SCAN": -3, "PBEsol": 4}}, "with pure p spin": {"all_electron_a_in_HSE06_MHz": -1134, "VASP's_error_percent": {"HSE06": -9, "r²SCAN": -22, "PBEsol": 8}}, "VASP's_error_in_b_in_HSE06_percent": 0}}, "²⁷Al": {"I": "5/2", "γ/2π_MHz/T": 11.103, "Q_barn": 0.1466, "natural_abundance_percent": 100.0, "tests_on_radicals": {"with s-like spin": {"all_electron_a_in_HSE06_MHz": 640, "VASP's_error_percent": {"HSE06": -1, "r²SCAN": -5, "PBEsol": 0}}, "with pure p spin": {"all_electron_a_in_HSE06_MHz": -118, "VASP's_error_percent": {"HSE06": 4, "r²SCAN": 11, "PBEsol": -4}}, "VASP's_error_in_b_in_HSE06_percent": 0}}, "¹⁷O": {"I": "5/2", "γ/2π_MHz/T": -5.774, "Q_barn": -0.0256, "natural_abundance_percent": 0.038, "tests_on_radicals": {"with s-like spin": {"all_electron_a_in_HSE06_MHz": -275, "VASP's_error_percent": {"HSE06": 3, "r²SCAN": 15, "PBEsol": 6}}, "with pure p spin": {"all_electron_a_in_HSE06_MHz": -58.8, "VASP's_error_percent": {"HSE06": 5, "r²SCAN": 69, "PBEsol": 19}}, "VASP's_error_in_b_in_HSE06_percent": 2}}, "²⁹Si": {"I": "1/2", "γ/2π_MHz/T": -8.465, "natural_abundance_percent": 4.6832, "tests_on_radicals": {"with s-like spin": {"all_electron_a_in_HSE06_MHz": -416, "VASP's_error_percent": {"HSE06": 1, "r²SCAN": -5, "PBEsol": 2}}, "with pure p spin": {"all_electron_a_in_HSE06_MHz": -145, "VASP's_error_percent": {"HSE06": 3, "r²SCAN": -15, "PBEsol": 8}}, "VASP's_error_in_b_in_HSE06_percent": -1}}}, "about_the_shells": "No symmetry was imposed on the runs. The approximate point group has those of the crystal's operations that keep the nearby atoms within 0.07 Å (0.2 Å in a flexible network, if its bonds match), and the main spins and their couplings within 15%, in HSE06 or on a mesh if one was run. Spins and tensors are averaged over it, since the supercell and its k-point often have less symmetry than the defect. Where they split like nuclei by more than that, the group found is too low. A shell is the nuclei of one element that lie about as far from the defect's middle and whose principal values match within about 5% of the largest, by symmetry or by chance. Its values are their mean, and its place, neighbours and axis are those of one of them. Only the defect's own atoms, those with the most spin and the most strongly coupled are given, and none that lies nearly as close to the defect's image in the next cell. The values are for one frozen structure, whose spin can be gathered on fewer atoms than ESR finds. A real centre that hops or tunnels between like distortions shows their average, and one on another of the host's sites may differ.", "approximate_point_group": "C1", "shells": [{"nucleus": "¹¹⁹Sn", "count": 1, "role": "the defect's own", "place_Å": "0.43 -1.33 -0.97", "from_the_nearest_atom_with_the_most_spin_Å": 1.98, "neighbours": "4 O at 1.89 to 1.98 Å", "spin_on_each_atom": {"HSE06": -0.007, "DD-PBE0": -0.007, "r²SCAN": -0.007, "PBEsol": -0.005}, "spin_in_its_sphere_in_HSE06": {"s": -0.007, "p": -0.012, "d": 0.006, "f": 0.004}, "isotropic_a_MHz": {"HSE06": 310, "DD-PBE0": 321, "r²SCAN": 329, "PBEsol": 272}, "axial_b_MHz": {"HSE06": 8.94, "DD-PBE0": 12.3, "r²SCAN": 7.69, "PBEsol": 5.64}, "principal_values_in_HSE06_MHz": [328, 302, 300], "axis_of_b_in_HSE06": "-0.51 0.74 0.44"}, {"nucleus": "²⁷Al", "count": 1, "role": "the defect's own", "place_Å": "-0.43 1.33 0.97", "from_the_nearest_atom_with_the_most_spin_Å": 1.82, "neighbours": "4 O at 1.69 to 1.82 Å", "spin_on_each_atom": {"HSE06": -0.013, "DD-PBE0": -0.011, "r²SCAN": -0.013, "PBEsol": -0.009}, "spin_in_its_sphere_in_HSE06": {"s": -0.003, "p": -0.007, "d": -0.004}, "isotropic_a_MHz": {"HSE06": -26.1, "DD-PBE0": -24.7, "r²SCAN": -27.4, "PBEsol": -24.7}, "axial_b_MHz": {"HSE06": 0.79, "DD-PBE0": 1.16, "r²SCAN": 0.45, "PBEsol": 0.35}, "principal_values_in_HSE06_MHz": [-27.0, -26.8, -24.5], "axis_of_b_in_HSE06": "0.21 0.67 0.71", "quadrupole_coupling_eQVzz/h_MHz": {"HSE06": 15.8, "DD-PBE0": 17.0, "r²SCAN": 14.4, "PBEsol": 13.8}, "η_in_HSE06": 0.47}, {"nucleus": "¹⁷O", "count": 1, "role": "the one with the most spin in HSE06", "place_Å": "-0.80 0.06 -0.29", "neighbours": "1 Al at 1.82 Å and 1 Sn at 1.98 Å", "spin_on_each_atom": {"HSE06": 0.758, "DD-PBE0": 0.889, "r²SCAN": 0.635, "PBEsol": 0.52}, "spin_in_its_sphere_in_HSE06": {"s": 0.011, "p": 0.609}, "isotropic_a_MHz": {"HSE06": -41.4, "DD-PBE0": -57.5, "r²SCAN": -70.1, "PBEsol": -16.0}, "core's_part_of_a_in_HSE06_MHz": 97.0, "axial_b_MHz": {"HSE06": -113, "DD-PBE0": -131, "r²SCAN": -95.7, "PBEsol": -75.9}, "principal_values_in_HSE06_MHz": [-268, 74.2, 69.9], "axis_of_b_in_HSE06": "-0.30 -0.54 0.78", "quadrupole_coupling_eQVzz/h_MHz": {"HSE06": -11.3, "DD-PBE0": -13.9, "r²SCAN": -8.74, "PBEsol": -5.96}, "η_in_HSE06": 0.72}, {"nucleus": "¹⁷O", "count": 1, "place_Å": "-1.43 0.54 2.11", "from_the_nearest_atom_with_the_most_spin_Å": 2.52, "neighbours": "1 Si at 1.61 Å and 1 Al at 1.71 Å", "spin_on_each_atom": {"HSE06": 0.178, "DD-PBE0": 0.089, "r²SCAN": 0.218, "PBEsol": 0.228}, "spin_in_its_sphere_in_HSE06": {"s": 0.004, "p": 0.156}, "isotropic_a_MHz": {"HSE06": -24.3, "DD-PBE0": -23.7, "r²SCAN": -32.4, "PBEsol": -13.1}, "core's_part_of_a_in_HSE06_MHz": 25.0, "axial_b_MHz": {"HSE06": -30.1, "DD-PBE0": -16.3, "r²SCAN": -35.9, "PBEsol": -35.6}, "principal_values_in_HSE06_MHz": [-84.6, 6.04, 5.52], "axis_of_b_in_HSE06": "0.09 0.57 0.82", "quadrupole_coupling_eQVzz/h_MHz": {"HSE06": 3.18, "DD-PBE0": 2.34, "r²SCAN": 3.44, "PBEsol": 3.46}, "η_in_HSE06": 0.79}, {"nucleus": "¹⁷O", "count": 1, "place_Å": "-0.99 2.69 0.14", "from_the_nearest_atom_with_the_most_spin_Å": 2.67, "neighbours": "1 Si at 1.59 Å and 1 Al at 1.69 Å", "spin_on_each_atom": {"HSE06": 0.043, "DD-PBE0": 0.024, "r²SCAN": 0.072, "PBEsol": 0.093}, "spin_in_its_sphere_in_HSE06": {"s": 0.001, "p": 0.039}, "isotropic_a_MHz": {"HSE06": -1.85, "DD-PBE0": -1.74, "r²SCAN": -6.39, "PBEsol": -2.08}, "core's_part_of_a_in_HSE06_MHz": 6.37, "axial_b_MHz": {"HSE06": -7.76, "DD-PBE0": -4.86, "r²SCAN": -12.1, "PBEsol": -14.5}, "principal_values_in_HSE06_MHz": [-17.4, 6.09, 5.73], "axis_of_b_in_HSE06": "-0.31 0.75 0.58", "quadrupole_coupling_eQVzz/h_MHz": {"HSE06": -3.55, "DD-PBE0": -3.74, "r²SCAN": -3.1, "PBEsol": -2.99}, "η_in_HSE06": 0.42}, {"nucleus": "²⁹Si", "count": 1, "place_Å": "-2.93 0.73 2.64", "from_the_nearest_atom_with_the_most_spin_Å": 3.68, "neighbours": "4 O at 1.61 to 1.62 Å", "spin_on_each_atom": {"HSE06": -0.001, "DD-PBE0": 0.0, "r²SCAN": -0.002, "PBEsol": -0.001}, "spin_in_its_sphere_in_HSE06": {"s": -0.001, "p": -0.001, "d": 0.002}, "isotropic_a_MHz": {"HSE06": 9.14, "DD-PBE0": 4.35, "r²SCAN": 12.8, "PBEsol": 11.7}, "axial_b_MHz": {"HSE06": -0.71, "DD-PBE0": -0.51, "r²SCAN": -0.67, "PBEsol": -0.67}, "principal_values_in_HSE06_MHz": [9.99, 9.71, 7.72], "axis_of_b_in_HSE06": "0.96 -0.04 -0.28"}, {"nucleus": "²⁹Si", "count": 1, "place_Å": "-1.99 3.09 -1.04", "from_the_nearest_atom_with_the_most_spin_Å": 3.34, "neighbours": "4 O at 1.59 to 1.62 Å", "spin_on_each_atom": {"HSE06": -0.001, "DD-PBE0": -0.001, "r²SCAN": -0.001, "PBEsol": -0.001}, "isotropic_a_MHz": {"HSE06": 1.38, "DD-PBE0": 0.97, "r²SCAN": 2.64, "PBEsol": 2.83}, "axial_b_MHz": {"HSE06": -0.38, "DD-PBE0": -0.4, "r²SCAN": -0.36, "PBEsol": -0.33}, "principal_values_in_HSE06_MHz": [1.82, 1.71, 0.62], "axis_of_b_in_HSE06": "-0.41 0.86 -0.31"}, {"nucleus": "²⁹Si", "count": 1, "place_Å": "2.04 -3.37 0.90", "from_the_nearest_atom_with_the_most_spin_Å": 4.62, "neighbours": "4 O at 1.60 to 1.62 Å", "spin_on_each_atom": {"HSE06": 0.0, "DD-PBE0": 0.0, "r²SCAN": 0.0, "PBEsol": 0.0}, "isotropic_a_MHz": {"HSE06": 0.66, "DD-PBE0": 0.65, "r²SCAN": 0.75, "PBEsol": 0.73}, "axial_b_MHz": {"HSE06": -0.11, "DD-PBE0": -0.12, "r²SCAN": -0.1, "PBEsol": -0.09}, "principal_values_in_HSE06_MHz": [0.8, 0.75, 0.44], "axis_of_b_in_HSE06": "0.77 -0.62 0.16"}], "agreement_between_methods": {"about": "Each is against HSE06. The overlap is 1 − Σ|s − s′|/Σ(|s| + |s′|) over all atoms, and is 1 where their spins are the same. The counts and the mean are over the shells above that have a principal value of 5 MHz or more in HSE06, and the mean is of the changes' sizes, in the principal value whose axis lies nearest to that of HSE06's largest.", "DD-PBE0": {"overlap_of_the_atoms'_spins": 0.87, "shells_with_the_same_sign_of_a": "6 of 6", "same_strongest_shell": true, "mean_change_in_the_largest_principal_value_percent": 24}, "r²SCAN": {"overlap_of_the_atoms'_spins": 0.88, "shells_with_the_same_sign_of_a": "6 of 6", "same_strongest_shell": true, "mean_change_in_the_largest_principal_value_percent": 24}, "PBEsol": {"overlap_of_the_atoms'_spins": 0.77, "shells_with_the_same_sign_of_a": "6 of 6", "same_strongest_shell": true, "mean_change_in_the_largest_principal_value_percent": 27}}, "host_crystal": {"space_group": "P3_221", "primitive_cell_Å": ["4.9192 0.0000 0.0000", "-2.4596 4.2602 0.0000", "0.0000 0.0000 5.4160"], "supercell_matrix": [[-2, 1, 0], [-2, -3, 0], [2, 1, 2]], "nearest_image_Å": 13}, "run_times": ["a rough start in PBEsol or PBEsol+U, an HSE06 relaxation, and the couplings in HSE06 and then in the three other methods, in VASP (144 atoms): 5,351 s on 16 vCPUs (AMD EPYC)."]}